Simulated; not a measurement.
{"formula": "KV2IO8", "space_group": "C2/m", "property": "orbital make-up of the electronic states", "method": {"name": "r²SCAN, with Löwdin's projections of the states", "program": "our DFT code", "known_error": "In our tests on 61 crystals, our DFT code and VASP agreed within 0.05 eV on a centre and 1 point on a share nine times in ten, but another choice of orbitals often changes a share by 10 to 60% of itself, and typically moves a centre by 0.1 eV, or by 0.3 for an early metal's d and 0.7 for a metal's p."}, "notes": ["Our DFT code projects the states on free atoms' orbitals, made orthogonal by Löwdin's method, and our own script averages over energy, so counts and shares are approximate.", "A shell's centre is the mean energy of the middle 80% of its filled states, over all its element's atoms, and its marks are the means around their 10% and 90% points. Its count includes its share of the bonds, so a formally empty shell has one too.", "What a shell has below the lowest energy that is counted, as in the 2s bands of N, O and F, is left out, so its count can be short.", "Energies are from the valence-band top, and states are counted down to −12 eV, or −17 for K 3p. A shell may have gaps between its marks, so its centre is a mean and needn't be a level. Weight in a distant band can pull a mark far out, and the centre too.", "The shares of the highest filled and the lowest empty state are means over any states that are degenerate with them. Those within 0.3 eV can differ, since a flatter band nearby can outweigh that state.", "The rest of the states lies in shells that aren't named, such as most elements' outer s, or in no orbital, as between the atoms. Most metals' empty p shells aren't projected on, so their neighbours' counts and shares take in part of that weight.", "These states are calculated without spin–orbit coupling, which would split I 5p.", "The remaining notes are on the crystal's structure and ground state.", "The gap in r²SCAN is typically 20 to 30% too narrow, by our tests."], "structure": {"cell": {"a": 8.817, "b": 5.753, "c": 7.861, "beta": 93.41}, "sites": [["K", "2a", 0, 0, 0], ["V", "4i", 0.3732, 0, 0.7087], ["I", "2c", 0, 0, 0.5], ["O", "4i", 0.2319, 0, 0.545], ["O", "4i", 0.3039, 0, 0.8934], ["O", "8j", 0.0161, 0.2459, 0.3101]], "relaxed_in": "r²SCAN", "starting_structure": "a calculated one from the Alexandria database"}, "values": {"filled_shells": {"K 3p": {"electrons_per_atom": 6.0, "centre_eV": -11.76, "lower_mark_eV": -11.8, "upper_mark_eV": -11.7}, "V 3d": {"electrons_per_atom": 2.9, "centre_eV": -3.8, "lower_mark_eV": -5.6, "upper_mark_eV": -2.3}, "I 5p": {"electrons_per_atom": 1.9, "centre_eV": -7.06, "lower_mark_eV": -7.2, "upper_mark_eV": -5.6}, "O 2p": {"electrons_per_atom": 4.8, "centre_eV": -3.09, "lower_mark_eV": -5.7, "upper_mark_eV": -1.6}}, "shares_within_0.3_eV_of_the_valence_band_top_percent": {"O 2p": 69, "V 3d": 7, "the rest": 23}, "shares_within_0.3_eV_of_the_conduction_band_bottom_percent": {"V 3d": 59, "I 5p": 18, "O 2p": 15, "the rest": 8}, "shares_of_the_highest_filled_state_percent": {"O 2p": 71, "V 3d": 3, "the rest": 25}, "shares_of_the_lowest_empty_state_percent": {"V 3d": 61, "I 5p": 18, "O 2p": 15, "the rest": 6}}, "ground_state": {"method": "r²SCAN", "program": "our DFT code", "energy_above_hull_meV_per_atom": 78, "magnetic_order": "none"}, "notes_on_the_results": {"notes": ["The highest energy at which K 3p holds most of the states is −11.68 eV, and the next band begins 4.30 eV above that."]}, "run_times": {"this_property": ["Our DFT code, r²SCAN single point with density of states (12 atoms, 100 k-points, 1,008-point k-mesh for the density of states): 21 s on 16 vCPUs (Intel Xeon)."]}}